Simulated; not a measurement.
{"formula": "La2Se2S", "space_group": "Ibam", "property": "spin–orbit splittings at the band edges", "method": {"name": "r²SCAN with spin–orbit coupling", "program": "dft", "known_error": "In our tests on 11 semiconductors with no atom heavier than tellurium, r²SCAN's split-off energies were typically 5% under the measured ones (in Carrier and Wei, arXiv:cond-mat/0403409), while its gaps are usually too narrow, and its spin splittings have had only one test against measurement (Sakano et al., arXiv:1205.3005)."}, "notes": ["The bands, and so the gap, were made self-consistent with spin–orbit coupling, with no atom moved.", "The crystal has an inversion, which with time reversal keeps every level twofold, so no band's spins are split.", "Coordinates of k are in the reciprocal axes of the conventional cell."], "caution": "The crystal's structure or ground state is in some doubt; see the notes after the results.", "values": {"r²SCAN_gap_without_the_coupling_eV": 0.64, "r²SCAN_gap_with_the_coupling_eV": 0.63, "valence_top_at": "Γ", "conduction_bottom_at": "zone-boundary point k = (0, 1, 0)", "valence_spin_splitting_meV": 0, "valence_spin_splitting_coefficient_α_eV_Å": 0, "conduction_spin_splitting_meV": 0, "conduction_spin_splitting_coefficient_α_eV_Å": 0}, "structure": {"cell": {"a": 7.81, "b": 11.611, "c": 6.4}, "sites": [["La", "8j", 0.248, 0.1109, 0], ["Se", "8j", 0.1367, 0.3566, 0], ["S", "4a", 0, 0, 0.25]], "relaxed_in": "r²SCAN+rVV10", "starting_structure": "a calculated one from the Alexandria database"}, "ground_state": {"method": "r²SCAN+rVV10", "program": "dft", "energy_above_hull_meV_per_atom": 102, "magnetic_order": "none"}, "notes_on_the_results": {"notes": ["Without the coupling, neither edge is a threefold level that lies clear of the other bands, so no split-off energy is given.", "The remaining notes are on the crystal's structure and ground state.", "At its size, the gap in r²SCAN+rVV10 is typically 20 to 40% too narrow, by our tests, and can be under half the real one."]}, "run_times": {"this_property": ["r²SCAN single point, 2 runs (10 atoms): 12 s (32 k-points) and 27 s (144 k-points) on 4 vCPUs (Intel Xeon).", "r²SCAN single point with band energies (10 atoms, 72 k-points, bands at 122 k-points): 13 s on 16 vCPUs (Intel Xeon).", "r²SCAN single point with band energies (10 atoms, 72 k-points, bands at 27 k-points): 26 s on 4 vCPUs (Intel Xeon).", "r²SCAN+SOC single point with band energies (10 atoms, 72 k-points, with a search for the band edges over many further k-points): 21 s on 16 vCPUs (Intel Xeon).", "Together these used 13 vCPU-minutes."]}}